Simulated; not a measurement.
{"formula": "BaAu2In", "space_group": "R-3m", "property": "Bader charges", "method": {"name": "r²SCAN, with Bader's analysis of the density", "program": "our DFT code", "known_error": "In our tests on over 100 crystals, our DFT code's and VASP's mean charges of an element differed by 0.01 e in the median, and by about 0.3 e at most, in perchlorates, where our DFT code's match a calculation with all the electrons."}, "notes": ["A Bader charge is not an oxidation state: in a salt it's usually smaller, and in an alloy it also counts how the atoms share the space.", "Our own script averages the atoms' charges, and gives any maximum of the density on a bond between two like atoms of a non-metal or metalloid to those atoms.", "Electrons between the atoms, as in an electride, count as an atom's unless the density has a maximum there.", "The values leave out spin–orbit coupling."], "structure": {"cell": {"a": 4.79, "c": 16.804}, "sites": [["Ba", "3a", 0, 0, 0], ["Au", "6c", 0, 0, 0.2041], ["In", "3b", 0, 0, 0.5]], "relaxed_in": "r²SCAN", "starting_structure": "a guess, made by putting other elements into a known structure and scaling its cell"}, "values": {"mean_charges_e": {"Ba": 1.35, "Au": -0.9, "In": 0.44}, "mean_basin_volumes_Å3": {"Ba": 28.4, "Au": 29.6, "In": 23.8}}, "ground_state": {"method": "r²SCAN", "program": "our DFT code", "energy_above_hull_meV_per_atom": 79, "magnetic_order": "none"}, "notes_on_the_results": {"notes": ["The remaining notes are on the crystal's structure and ground state.", "Another structure of this formula, one from Alexandria in space group Pnma, lies 36 meV per atom below the crystal."]}, "run_times": {"this_property": ["Our DFT code, r²SCAN single point with Bader charges (4 atoms, 1,960 k-points): 19 s on 4 vCPUs (AMD EPYC)."]}}